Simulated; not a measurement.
{"compound": "Ga2(C8H14BO)2(tBu)4", "formula": "C32H64B2Ga2O2", "g_per_mol": 641.9, "ligands_with_charges_guessed_from_their_bond_lengths": {"C8H14BO": "[O-]B1C2CCCC1CCC2, bound by 1 O to 2 metal atoms", "tBu": "C[C-](C)C, bound by 1 C"}, "crystal": "The start is a measured structure (at 293 K, Romana Anulewicz-Ostrowska et al., 1999, doi:10.1021/ic981454o; COD 4322209). As it's used here, it's in P1 and is made of molecules, with 1 C32H64B2Ga2O2 in a primitive cell.", "method": "Plane-wave PAW DFT in VASP 6.6.1, at 520 eV, without spin–orbit coupling. rev-vdW-DF2 relaxed the crystal, with its cell and in its starting symmetry unless a mode at Γ proved clearly unstable, and the free molecule. r²SCAN-D4, r²SCAN+rVV10 and, in all but the dearest crystals, PBE0-D4 are single points on those structures. The compound is taken to stay this crystal and to evaporate whole: melting, other crystal forms, the loss of a ligand and decomposition weren't calculated, so a value doesn't show that it can be sublimed. Each molecule is in a cube that keeps it over 9 Å from its images, with a dipole correction. The crystal's k-mesh is 2×2×2 for its energies, in a primitive cell of 9.1×9.9×10.3 Å, and repeats over at least 10.5 Å for its relaxation. PBE0's exact exchange is cut off at 7 Å in both phases. No other size of molecule was tried in the vapour. Its vibrations weren't calculated, so it has no vapour pressure, and the crystal's stability is untested.", "known_errors": ["In a check against measurements, rev-vdW-DF2 met our marks for enthalpies and temperatures, but missed our mark for changes between like compounds. They're mostly halides, carbonyls, cyclopentadienyls and β-diketonates, with no amide or alkoxide. Some vibrations, single points and gases' shapes were redone after its first scores.", "On 69 measured crystals the enthalpy's mean error was 13% in rev-vdW-DF2, 13% in r²SCAN-D4, 19% in r²SCAN+rVV10 and 11% in PBE0-D4, with biases of +8%, +3%, +17% and +3%. Part of that is the measurements', as two of one compound differ by 13% on average, in the 39 that have several. In rev-vdW-DF2 the change between 92 like pairs was off by 14 kJ/mol (81% of its mean size), with the right sign in 40 of the 53 changes of 10 kJ/mol or more.", "On 29, the kelvins at which a measured pressure is reached were off by 8%, 12%, 8% and 12%, in that order of methods, and the pressures by a mean 1.0, 1.6, 1.0 and 1.7 powers of ten. For the 16 metal-organics, hypothetical packings included, log10 of the calculated pressure over the measured one averaged +1.2, +1.9, +0.1 and +2.4, and 9 M(acac)3's entropies of sublimation were 12 to 20% too high, which r²SCAN+rVV10's high enthalpies offset.", "Hypothetical packings were off by 24% in 25 enthalpies and 15% in 6 temperatures, in rev-vdW-DF2. The worst temperature, ZrBr4's, was off by -44%.", "A second DFT program, our DFT code, repeated 44 early crystals' static energies on the same structures. It differed by a mean 1.5% in r²SCAN+rVV10, but was always lower in rev-vdW-DF2: by 4 to 7% for compounds with carbon, and by up to 18% for halides.", "In small crystals, 680 eV (six tested) or finer grids (five) moved the static energies by 0.6% at most. Another 3 Å on the least vacuum and the mesh's least repeat (eleven) moved them by up to 0.3%, or 2% in SbI3. A larger cell for the vibrations moved six crystals' entropies by up to 1.6%, and their lowest optical modes by up to 7%, but in 39 whose first cell had forces of over 0.04 eV/Å it moved the entropy by up to 6%, and in 17 of those a low mode by 10 to 58%. ", "For a random 30 early molecules of over 35 atoms, a longer search of the gas's shapes, from another seed, gained at most 0.6 kJ/mol (0.3% of the static energy). "], "spin": {"net_unpaired_electrons": "0", "about": "No other spin of the crystal's own molecule was calculated. The monomer's spin was chosen separately."}, "sublimation": [{"change": "Ga2(C8H14BO)2(tBu)4, crystal → Ga2(C8H14BO)2(tBu)4, gas", "static_energy_kJ_per_mol": {"rev-vdW-DF2": 186.0, "r²SCAN-D4": 164.0, "r²SCAN+rVV10": 194.7, "PBE0-D4": 147.7, "range": "47.0 kJ/mol, 27% of their mean size"}, "enthalpy_at_298_K_kJ_per_mol_guessed_as_2RT_less": {"rev-vdW-DF2": 181.0, "r²SCAN-D4": 159.1, "r²SCAN+rVV10": 189.8, "PBE0-D4": 142.8, "range": "47.0 kJ/mol, 28% of their mean size"}}, {"change": "1/2 Ga2(C8H14BO)2(tBu)4, crystal → GaBC16H32O (the monomer), gas", "static_energy_kJ_per_mol": {"rev-vdW-DF2": 170.7, "r²SCAN-D4": 166.7, "r²SCAN+rVV10": 185.8, "PBE0-D4": 157.8, "range": "28.0 kJ/mol, 16% of their mean size"}, "enthalpy_at_298_K_kJ_per_mol_guessed_as_2RT_less": {"rev-vdW-DF2": 165.7, "r²SCAN-D4": 161.8, "r²SCAN+rVV10": 180.9, "PBE0-D4": 152.8, "range": "28.1 kJ/mol, 17% of their mean size"}}], "parts_of_the_first_static_energy_kJ_per_mol": {"parting_the_rigid_molecules_in_rev-vdW-DF2": 192.4, "their_relaxing_in_the_gas_in_rev-vdW-DF2": -6.5, "the_D4_term_of_r²SCAN-D4": 120.1, "the_D4_term_of_PBE0-D4": 182.1}, "in_rev-vdW-DF2": {"mean_bonds_Å": {"measured": {"Ga–O": 2.007, "Ga–C": 2.021}, "relaxed_crystal": {"Ga–O": 2.039, "Ga–C": 2.031}, "gas": {"Ga–O": 2.033, "Ga–C": 2.033}}, "crystal": {"density_g_per_cm3": 1.319, "short_contacts_between_molecules_Å": {"H···H": 2.11, "C···H": 2.76, "C···C": 3.62}, "space_group": "P1", "hall_symbol": "P 1", "cell_Å_and_degrees": [9.075, 9.924, 10.297, 70.26, 68.381, 78.272], "fractional_sites": "Ga 0.4886 0.1840 0.7399; Ga 0.6516 0.9307 0.6018; O 0.6650 0.1438 0.5609; O 0.4720 0.9715 0.7781; C 0.3569 0.3939 0.5194; C 0.1583 0.2404 0.7253; C 0.2595 0.4308 0.7661; C 0.4706 0.2505 0.0052; C 0.7161 0.3101 0.7912; C 0.6770 0.0553 0.9372; C 0.6650 0.8597 0.3390; C 0.4441 0.7709 0.5660; C 0.4356 0.0309 0.4280; C 0.7985 0.7185 0.8113; C 0.9786 0.9013 0.6185; C 0.9077 0.7082 0.5551; C 0.7106 0.3800 0.1875; C 0.0691 0.2818 0.3808; C 0.0536 0.7668 0.0568; C 0.2973 0.7202 0.2158; C 0.8190 0.2403 0.1768; C 0.7671 0.4732 0.2491; C 0.0536 0.2256 0.2654; C 0.9480 0.4106 0.4077; C 0.1962 0.6839 0.9692; C 0.0750 0.9262 0.0189; C 0.4076 0.6595 0.0905; C 0.2614 0.8848 0.1712; C 0.8864 0.1731 0.3064; C 0.7811 0.3951 0.4055; C 0.3641 0.7204 0.9475; C 0.2364 0.9548 0.0205; C 0.3061 0.3175 0.6834; C 0.5924 0.2002 0.8772; C 0.5447 0.8980 0.4746; C 0.8446 0.8102 0.6513; B 0.7665 0.2288 0.4391; B 0.3692 0.8893 0.9016; H 0.4562 0.4602 0.4833; H 0.2555 0.4666 0.4923; H 0.3921 0.3176 0.4542; H 0.1039 0.2000 0.8444; H 0.1819 0.1495 0.6795; H 0.0677 0.3176 0.6838; H 0.3603 0.4900 0.7451; H 0.2098 0.3829 0.8851; H 0.1665 0.5112 0.7316; H 0.4170 0.3608 0.9694; H 0.5303 0.2504 0.0817; H 0.3733 0.1800 0.0682; H 0.6630 0.4173 0.7427; H 0.8113 0.2749 0.7026; H 0.7732 0.3238 0.8639; H 0.7686 0.0162 0.8493; H 0.5942 0.9713 0.0026; H 0.7377 0.0655 0.0087; H 0.7487 0.9420 0.2702; H 0.6004 0.8493 0.2703; H 0.7353 0.7563 0.3672; H 0.5169 0.6719 0.6039; H 0.3852 0.7472 0.4998; H 0.3495 0.7931 0.6622; H 0.5023 0.1251 0.3576; H 0.3455 0.0605 0.5227; H 0.3709 0.0096 0.3652; H 0.7499 0.7837 0.8882; H 0.9052 0.6516 0.8340; H 0.7099 0.6441 0.8365; H 0.0254 0.9587 0.5015; H 0.9423 0.9817 0.6792; H 0.0793 0.8303 0.6489; H 0.9472 0.7664 0.4377; H 0.8180 0.6371 0.5748; H 0.0120 0.6381 0.5794; H 0.5887 0.3528 0.2585; H 0.7006 0.4423 0.0793; H 0.0512 0.1938 0.4842; H 0.1913 0.3112 0.3488; H 0.0290 0.7167 0.1748; H 0.9456 0.7578 0.0357; H 0.3527 0.6894 0.3022; H 0.1860 0.6673 0.2672; H 0.9194 0.2608 0.0730; H 0.7507 0.1630 0.1720; H 0.6858 0.5724 0.2515; H 0.8841 0.5088 0.1728; H 0.0781 0.3117 0.1604; H 0.1467 0.1373 0.2465; H 0.9933 0.5103 0.3237; H 0.9376 0.4242 0.5126; H 0.1853 0.7058 0.8603; H 0.1876 0.5667 0.0209; H 0.9761 0.9761 0.0946; H 0.0647 0.9809 0.9092; H 0.4078 0.5409 0.1272; H 0.5310 0.6817 0.0661; H 0.3617 0.9332 0.1699; H 0.1562 0.9149 0.2575; H 0.8995 0.0546 0.3300; H 0.6892 0.4459 0.4848; H 0.4520 0.6692 0.8662; H 0.2366 0.0727 0.9948"}, "gas": {"Ga2(C8H14BO)2(tBu)4": {"search": "The learned potential OrbMol-v2 relaxed 40 shaken starts, with any groups turned, and no other isomer tried. DFT relaxed the shape that it has in the crystal's start, and the potential's lowest. The second ended lower, by 3.0 kJ/mol.", "ligand_atoms_at_bonding_distance": "Ga has 2 C and 2 O (×2)", "dipole_D": 0.07, "structure_Å": "Ga -0.151 -1.124 1.083; Ga 0.142 1.077 -1.130; O -0.165 -0.931 -0.948; O 0.154 0.870 0.885; C 1.970 -3.130 0.982; C 2.751 -0.829 1.522; C 1.537 -2.161 3.243; C -1.890 -3.008 2.460; C -2.972 -1.873 0.536; C -2.602 -0.628 2.662; C 2.653 0.079 -2.363; C 1.746 2.197 -3.286; C 2.880 2.195 -1.067; C -1.295 3.528 -1.851; C -2.543 1.998 -0.332; C -2.275 1.408 -2.735; C 1.555 -3.389 -3.068; C -2.625 -2.642 -3.072; C -0.865 3.960 3.563; C 2.142 3.230 3.757; C 0.764 -2.587 -4.109; C 0.643 -4.232 -2.165; C -1.728 -1.883 -4.060; C -1.903 -3.830 -2.424; C -1.041 2.461 3.857; C -0.381 4.271 2.133; C 1.475 1.895 4.144; C 2.106 3.538 2.250; C -0.298 -1.608 -3.486; C -0.597 -3.431 -1.644; C 0.149 1.567 3.406; C 0.719 3.328 1.577; C 1.628 -1.845 1.743; C -2.010 -1.672 1.710; C 1.960 1.393 -1.994; C -1.590 2.056 -1.528; B -0.335 -1.886 -1.920; B 0.324 1.823 1.856; H 1.193 -3.905 1.094; H 2.918 -3.558 1.366; H 2.110 -2.940 -0.094; H 2.581 0.111 2.069; H 2.880 -0.576 0.460; H 3.712 -1.249 1.881; H 0.830 -2.976 3.455; H 1.239 -1.286 3.844; H 2.530 -2.486 3.613; H -1.426 -3.798 1.846; H -2.900 -3.367 2.743; H -1.307 -2.912 3.389; H -2.668 -2.714 -0.102; H -3.063 -0.982 -0.103; H -3.984 -2.106 0.924; H -2.721 0.355 2.180; H -1.991 -0.492 3.568; H -3.608 -0.957 2.993; H 2.103 -0.469 -3.139; H 2.783 -0.596 -1.503; H 3.662 0.295 -2.767; H 1.053 1.697 -3.985; H 2.713 2.314 -3.815; H 1.360 3.208 -3.088; H 3.080 1.668 -0.121; H 2.469 3.187 -0.824; H 3.857 2.359 -1.566; H -0.751 4.040 -1.040; H -2.248 4.074 -1.997; H -0.711 3.642 -2.777; H -2.811 0.966 -0.063; H -2.121 2.477 0.565; H -3.485 2.530 -0.576; H -2.567 0.366 -2.527; H -1.636 1.410 -3.634; H -3.201 1.963 -2.990; H 2.138 -2.689 -2.440; H 2.295 -4.036 -3.569; H -2.961 -1.947 -2.280; H -3.542 -2.988 -3.581; H -0.179 4.402 4.300; H -1.833 4.467 3.725; H 3.195 3.207 4.087; H 1.681 4.059 4.312; H 0.251 -3.298 -4.781; H 1.464 -2.021 -4.747; H 1.231 -4.616 -1.318; H 0.293 -5.119 -2.723; H -1.639 -2.463 -4.995; H -2.216 -0.935 -4.333; H -1.645 -4.556 -3.215; H -2.596 -4.356 -1.745; H -1.956 2.105 3.350; H -1.220 2.319 4.940; H -0.027 5.320 2.086; H -1.249 4.218 1.452; H 1.304 1.875 5.238; H 2.188 1.077 3.938; H 2.843 2.893 1.739; H 2.444 4.578 2.082; H -0.016 -0.572 -3.742; H -0.736 -3.668 -0.574; H -0.112 0.519 3.646; H 0.835 3.553 0.500"}, "GaBC16H32O (the monomer)": {"search": "The learned potential OrbMol-v2 relaxed 40 shaken starts, with its groups turned and its ligands swung about the metal. DFT relaxed the shape that it has in the crystal's start, and the potential's lowest. They ended within 0.3 kJ/mol.", "net_unpaired_electrons": 0, "ligand_atoms_at_bonding_distance": "Ga has 2 C and 1 O", "dipole_D": 2.18, "structure_Å": "Ga -0.529 -0.838 -0.995; O -0.104 0.925 -0.637; C 0.645 -1.243 -3.556; C 2.259 -1.279 -1.635; C 0.751 -3.248 -2.042; C -2.154 -2.315 0.851; C -3.097 -2.103 -1.466; C -3.135 -0.131 0.091; C 2.846 2.176 2.085; C -0.034 2.405 3.252; C 2.221 3.117 1.038; C 2.407 0.704 1.960; C -0.193 3.304 2.010; C 0.002 0.895 2.946; C 0.701 2.926 0.799; C 0.887 0.496 1.737; C 0.873 -1.723 -2.114; C -2.348 -1.370 -0.344; B 0.444 1.395 0.504; H 1.412 -1.685 -4.223; H 0.724 -0.148 -3.645; H -0.339 -1.550 -3.948; H 2.369 -0.184 -1.658; H 3.040 -1.711 -2.292; H 2.470 -1.620 -0.608; H -0.231 -3.605 -2.393; H 0.904 -3.629 -1.019; H 1.520 -3.720 -2.686; H -1.594 -3.225 0.577; H -3.141 -2.641 1.235; H -1.625 -1.828 1.686; H -3.259 -1.461 -2.347; H -4.095 -2.421 -1.106; H -2.566 -3.009 -1.798; H -4.130 -0.434 0.474; H -3.297 0.571 -0.742; H -2.623 0.423 0.894; H 2.624 2.544 3.097; H 3.946 2.223 1.994; H -0.871 2.604 3.944; H 0.873 2.691 3.804; H 2.733 2.955 0.070; H 2.435 4.166 1.321; H 2.744 0.145 2.854; H 2.938 0.253 1.101; H -0.014 4.357 2.302; H -1.246 3.257 1.674; H -1.031 0.557 2.735; H 0.320 0.345 3.854; H 0.405 3.564 -0.054; H 0.725 -0.591 1.549"}}}, "run_times": ["r²SCAN single point on a molecule, to choose its spin, in VASP (102 atoms): 73 s on 32 vCPUs (Intel Xeon).", "rev-vdW-DF2 relaxation of a crystal and its cell in VASP (102 atoms): 854 s on 16 vCPUs (AMD EPYC).", "single points on a crystal, up to r²SCAN+rVV10, in VASP (102 atoms): 606 s on 16 vCPUs (AMD EPYC).", "single points on a crystal, up to PBE0, in VASP (102 atoms): 4,093 s on 16 vCPUs (AMD EPYC).", "rev-vdW-DF2 single point on a molecule in its crystal's shape, in VASP (102 atoms): 173 s on 32 vCPUs (AMD EPYC).", "a search of a molecule's shapes, with the learned potential OrbMol-v2, 4 runs (51 to 102 atoms): 99 to 637 s each on 8 vCPUs (AMD EPYC, Intel Xeon).", "rev-vdW-DF2 relaxation of a molecule in VASP, 2 runs (102 atoms): 718 to 1,257 s each on 32 vCPUs (AMD EPYC).", "single points on a molecule, up to r²SCAN+rVV10, in VASP (102 atoms): 587 s on 32 vCPUs (AMD EPYC).", "single points on a molecule, up to PBE0, in VASP (102 atoms): 1,602 s on 32 vCPUs (Intel Xeon).", "r²SCAN single point on a molecule, to choose its spin, in VASP (51 atoms): 71 s on 16 vCPUs (Intel Xeon).", "rev-vdW-DF2 relaxation of a molecule in VASP, 2 runs (51 atoms): 708 to 1,157 s each on 16 vCPUs (AMD EPYC, Intel Xeon).", "single points on a molecule, up to r²SCAN+rVV10, in VASP (51 atoms): 419 s on 16 vCPUs (AMD EPYC).", "single points on a molecule, up to PBE0, in VASP (51 atoms): 439 s on 16 vCPUs (AMD EPYC)."]}